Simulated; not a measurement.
{"formula": "KTlO2", "space_group": "R-3m", "property": "point defect", "of": {"defect": "Tl on K's site"}, "method": {"name": "r²SCAN supercell at one k-point, searched from several starting structures in PBEsol, relaxed in VASP, given its energies by single points in our DFT code, corrected for its size, and set against HSE06's band edges", "program": "VASP 6.6.1 for the supercells' structures, with our DFT code for their energies, our DFT code for the band edges and the permittivity, and pydefect 0.10.1 for the correction", "known_error": "This sort of defect wasn't checked systematically, but donors' levels deeper than 0.1 eV were 0.4 eV from measured ones on average, and anion vacancies' 0.6 eV; formation energies were 0.5 eV off for Schottky and Frenkel pairs, nearly all in halides, and a like calculation of neutral oxygen vacancies was 0.8 eV off. All those tests but the oxygen vacancies' had VASP's energies for the supercells, and not our DFT code's. The cells weren't relaxed again in our DFT code, which would usually change the energies only slightly. A capture's relaxation and emission peak are more sensitive to that."}, "notes": ["Charges from +2 to 0 were calculated, in a supercell of 64 atoms whose images lie 10.0 Å apart. There, at one mean-value k-point, away from Γ, VASP relaxed ten defect structures with PBEsol, and then, with r²SCAN, the best at each charge that the defect held. A relaxation stops, often at its first step in the second functional, once it is predicted to gain under 4 meV more in the first or 8 meV in the second, and that gain is counted. One that runs out of steps may have up to 50 meV left. The size correction (after Kumagai and Oba) uses a static permittivity of 7.9 to 15.1 by axis.", "Only the nearest neighbours are listed, so longer bonds may be left out.", "The remaining notes are on the crystal's structure and ground state.", "The gap in r²SCAN is typically 20 to 30% too narrow, by our tests."], "caution": "Some of these results are doubtful; see the notes after them.", "structure": {"cell": {"a": 3.449, "c": 18.302}, "sites": [["K", "3a", 0, 0, 0], ["Tl", "3b", 0, 0, 0.5], ["O", "6c", 0, 0, 0.232]], "relaxed_in": "r²SCAN", "starting_structure": "a calculated one from the Materials Project"}, "values": {"host_band_gap_eV": 2.08, "stable_charges": [2, 0], "further_charges_may_be_stable": true, "transition_levels": [{"charges": "+2/0", "above_valence_band_eV": 1.58, "below_conduction_band_eV": 0.49}], "formation_energy_with_fermi_level_at_valence_band_top_eV": {"+2": -3.01, "+1": -1.22, "0": 0.15}, "formation_energy_with_fermi_level_in_mid_gap_eV": -0.94, "growth_for_these_energies": {"favours_the_defect": "most", "chemical_potentials_from_elements_at_0_K_eV": {"Tl": -0.45, "K": -2.08}, "in_equilibrium_with": ["O₂ gas at 1000 K and 1 bar", "solid Tl₄O₃ from the Materials Project"]}, "opposite_growth": {"chemical_potentials_from_elements_at_0_K_eV": {"Tl": -1.09, "K": -1.43}, "in_equilibrium_with": ["O₂ gas at 1000 K and 1 bar", "solid K₃TlO₃ (structure by analogy)"], "adds_to_formation_energy_eV": 1.29}, "capture_of_a_carrier": {"charge_before": 0, "captures": "hole", "zero_phonon_line_eV": 1.37, "relaxation_energy_eV": 0.56, "mean_phonon_energy_meV": 35, "huang_rhys_factor": 16.1, "classical_barrier_to_nonradiative_capture_eV": 0.29, "emission_peak_if_radiative_eV": 0.81, "emission_width_at_300_K_eV": 0.43}}, "ground_state": {"method": "r²SCAN", "program": "our DFT code", "energy_above_hull_meV_per_atom": 0, "magnetic_order": "none"}, "notes_on_the_results": {"notes": ["Aligned by the mean electrostatic potential, HSE06's valence-band top lies 0.64 eV below r²SCAN's, and its conduction-band bottom 0.15 eV above r²SCAN's, whose gap is 1.29 eV with the supercell's settings. These values leave out spin–orbit coupling, which narrows the ground state's gap by 0.05 eV. Unless it is said below, a deep level stays put while those edges move, so its depth changes by that edge's shift.", "The formation energies and levels are from single points in our DFT code with r²SCAN, at the same k-point, on the structures that VASP relaxed: the perfect cell's and the defect's at charges of +2, +1 and 0. The elements' energies are our DFT code's too, as the chemical potentials are. The structures, the spins, the orbitals that decide which states count and the relaxation that follows a capture are VASP's. So are r²SCAN's own gap and band edges above, and the energy by which the perfect crystal traps a carrier, which therefore compares only roughly with the energies here.", "The level (+2/0) takes more than one electron at once (negative U), and there the charge +1 lies 0.21 eV higher.", "At a charge of +2, it has 6 O at 2.41 Å, where K had 6 O at 2.72 Å. At a charge of 0, it has 6 O at 2.69 to 2.72 Å, where K had 6 O at 2.72 Å.", "At a charge of 0 the defect can capture a hole from the valence-band top, which frees 1.37 eV. The atoms then move, by 2.5 amu^½ Å in mass-weighted distance, and give 0.56 eV to phonons, so the emission peaks at 0.81 eV. Of that relaxation, 0.27 eV is the correction for the cell's size, mostly for the ions' polarisation beyond it. The motion and its forces are only those within the cell. By the forces that set off that motion, the phonons' mean energy is 35 meV, and so the Huang–Rhys factor is 16. That makes the band 0.33 eV wide at half its height in the cold, and 0.43 eV at 300 K. The two states' parabolas cross 0.29 eV up, which is the classical barrier to capture without light. Any error in HSE06's gap passes into these energies. This capture is at the level (+1/0), 1.37 eV above the valence-band top and 0.70 eV below the conduction-band bottom. That isn't among the levels above, since the state at a charge of +1 misses being stable by 0.21 eV where it comes nearest. In that state, with one unpaired electron, it has 6 O at 2.56 Å, where K had 6 O at 2.72 Å. Stiff modes rule the phonons' mean energy, so the Huang–Rhys factor is a lower bound. The hole is taken from its band's edge, though by this method it first traps itself in this crystal, by perhaps 0.26 eV, which would lower the zero-phonon line by as much. In our tests in GaN, this method's emission peaks were 0.15 to 0.9 eV too low.", "No run was made at a negative charge, since the search stops where PBEsol shows no level of the defect's own for more electrons, so such a state isn't ruled out.", "O₂ is taken as no richer than at 1000 K and 1 bar, and all else is at 0 K. With the Fermi level less than 1.51 eV above the valence-band top its energy is below zero, so it would form until it had pushed the Fermi level back."]}, "run_times": {"this_property": ["Our DFT code, r²SCAN single point (4 atoms, 196 k-points): 5 s on 4 vCPUs (AMD EPYC).", "Our DFT code, HSE06 single point (4 atoms, 256 k-points): 10 s on 16 vCPUs (AMD EPYC).", "Our DFT code, r²SCAN single point with band energies (4 atoms, 432 k-points, bands at 4 k-points): 5 s on 4 vCPUs (AMD EPYC).", "Our DFT code, r²SCAN DFPT Γ-point phonons, permittivity and Born charges with their ground state (4 atoms, 432 k-points, further k-points of its own for the field's response): 13 s on 16 vCPUs (AMD EPYC).", "pydefect, finite-size charge corrections, 10 runs: 2 s each on 4 vCPUs (Intel Xeon), summing to 20 s.", "Our DFT code, r²SCAN single point, 4 runs (64 atoms, 1 k-point): from 25 s (charged cell) to 52 s (spin-polarised, charged cell) on 4 vCPUs (Intel Xeon), summing to 2.2 min.", "Its runs, timed or not, include those on the perfect crystal, and any on an element, but not those behind its hull of competing phases."]}}